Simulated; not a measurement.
{"formula": "Mg2GeSe4", "space_group": "Pnma", "property": "relaxed structure and ground state", "method": {"name": "revPBE+D3", "program": "dft", "in_general": "The crystal is relaxed with density functional theory in a plane-wave PAW code, using revPBE+D3, with spin. That is revPBE, a GGA functional, with the D3(BJ) correction for dispersion forces. DFT starts from a learned potential's guess (PET-MAD or PET-OMat) where that lies near the starting structure, and from the starting structure too where the guess goes far. A few collinear magnetic orders are tried wherever a moment survives, and the relaxation keeps the starting symmetry unless such an order lowers it. All this is at 0 K, for perfectly ordered crystals, without zero-point energy, spin–orbit coupling or a Hubbard U."}, "structure": {"cell": {"a": 13.251, "b": 7.704, "c": 6.297}, "sites": [["Mg", "4a", 0, 0, 0], ["Mg", "4c", 0.2315, 0.25, 0.4957], ["Ge", "4c", 0.4122, 0.25, 0.9088], ["Se", "4c", 0.0752, 0.25, 0.7516], ["Se", "4c", 0.4078, 0.25, 0.2796], ["Se", "8d", 0.1697, 0.5101, 0.2414]], "relaxed_in": "revPBE+D3", "starting_structure": "a calculated one from the Materials Project", "before_relaxation": {"space_group": "Pnma", "cell": {"a": 13.5, "b": 7.854, "c": 6.338}, "sites": [["Mg", "4a", 0, 0, 0], ["Mg", "4c", 0.2308, 0.25, 0.4973], ["Ge", "4c", 0.4114, 0.25, 0.9104], ["Se", "4c", 0.0708, 0.25, 0.7481], ["Se", "4c", 0.4071, 0.25, 0.2784], ["Se", "8d", 0.1681, 0.5156, 0.245]]}}, "values": {"volume_Å3_per_atom": 22.96, "density_g_per_cm3": 4.52, "formation_energy_eV_per_atom": -0.855, "band_gap_eV": 1.39, "least_direct_gap_eV": 1.52, "magnetic_order": "none"}, "notes_on_the_results": {"notes": ["Relaxed Mg₂GeSe₄: space group Pnma, 28 atoms in the primitive cell, 22.96 Å³ per atom, 4.52 g/cm³", "Neighbours: Mg1 has 6 Se (4 at 2.67 and 2 at 2.72 Å) [MgSe₆ octahedron, angles 84 to 96°]. Mg2 has 6 Se at 2.62 to 2.74 Å [MgSe₆ octahedron, angles 83 to 97°]. Ge has 4 Se (1 at 2.34, 1 at 2.38 and 2 at 2.39 Å) [GeSe₄ tetrahedron, angles 101 to 117°]. Se1 has 1 Ge at 2.38 Å and 3 Mg (1 at 2.62 and 2 at 2.67 Å). Se2 has 1 Ge at 2.34 Å and 3 Mg (2 at 2.67 and 1 at 2.70 Å). Se3 has 1 Ge at 2.39 Å and 3 Mg (1 at 2.69, 1 at 2.72 and 1 at 2.74 Å). The shortest Mg–Ge distance is 3.42 Å and Mg–Mg 3.85 Å.", "Formation energy: −0.855 eV per atom, from hcp Mg (space group P6_3/mmc), Ge (space group Fd-3m) and trigonal Se (space group P3_121).", "Magnetism: no moments survive from a start with parallel spins.", "Band gap (revPBE+D3): 1.39 eV, indirect, from Γ to a point near k = (0, 0, 0.33). The least direct gap is 1.52 eV, at a point near k = (0, 0, 0.31). Here k is in the reciprocal axes of the conventional cell."]}, "run_times": {"this_calculation": ["The learned potential PET-MAD, first guess at the structure, which DFT may not use (28 atoms): 11 s on 4 vCPUs (Intel Xeon).", "revPBE+D3 single point, 2 runs (28 atoms): 31 s (72 k-points) and 40 s (18 k-points, spin-polarised) on 4 vCPUs (AMD EPYC).", "revPBE+D3 relaxation (28 atoms, 18 k-points, 6 steps): 11 s on 16 vCPUs (AMD EPYC).", "revPBE+D3 single point with band energies, 2 runs (28 atoms, 18 k-points): 10 s (bands at 30 k-points) and 35 s (bands at 37 k-points) on 16 vCPUs (AMD EPYC).", "s-dftd3, D3 dispersion energies at several volumes (28 atoms): 1 s on 4 vCPUs (AMD EPYC).", "Together these used 20 vCPU-minutes."]}}